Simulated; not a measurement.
{"formula": "In3PS3", "space_group": "Pmn2_1", "property": "effective masses", "method": {"name": "r²SCAN+rVV10 without spin–orbit coupling or phonons, as the bare bands' conductivity masses, averaged over each edge's carriers at 300 K", "program": "The DFT code and BoltzTraP2 26.3.1", "known_error": "In our tests against HSE06 with spin–orbit coupling, r²SCAN's mean masses were 8% off for the electrons of 12 semiconductors and 13% off for the holes of nine, which were mostly too light."}, "notes": ["A carrier's mass is the harmonic mean over directions.", "The distance to the next band is the least at one k-point, among the states within 0.1 eV of the edge.", "Values are capped at 50 mₑ. A heavier mass is only rough, and the interpolation's noise can make it far too light.", "The remaining notes are on the crystal's structure and ground state.", "The gap in r²SCAN+rVV10 is typically 20 to 30% too narrow, by our tests."], "values": {"electron_mass_mₑ": 0.19, "electron_masses_by_direction_mₑ": {"along a": 0.18, "along c": 0.19, "along b": 0.22}, "electron_density_of_states_mass_mₑ": 0.19, "effective_density_of_conduction_states_at_300_K_per_cm3": 2e+18, "conduction_bottom_at": "Γ", "distance_to_the_next_conduction_band_eV": 0.82, "hole_mass_mₑ": 1.4, "hole_masses_by_direction_mₑ": {"along a": 0.53, "along c": 3.7, "along b": "over 50"}, "hole_density_of_states_mass_mₑ": 2.5, "effective_density_of_valence_states_at_300_K_per_cm3": 1e+20, "valence_top_at": "Γ", "distance_to_the_next_valence_band_eV": 0.03}, "structure": {"cell": {"a": 4.019, "b": 16.034, "c": 5.698}, "sites": [["In", "2a", 0, 0.066, 0], ["In", "2a", 0, 0.5662, 0.013], ["In", "2a", 0, 0.7998, 0.0094], ["P", "2a", 0, 0.9324, 0.764], ["S", "2a", 0, 0.2002, 0.7792], ["S", "2a", 0, 0.4331, 0.7818], ["S", "2a", 0, 0.6824, 0.7483]], "relaxed_in": "r²SCAN+rVV10", "starting_structure": "a calculated one, made by putting other elements into a structure from the Materials Project or the Crystallography Open Database and relaxing it with the learned potential PET-OMat"}, "ground_state": {"method": "r²SCAN+rVV10", "program": "dft", "energy_above_hull_meV_per_atom": 59, "magnetic_order": "none"}, "notes_on_the_results": {"notes": ["Holes, whose edge lies at Γ: 0.53 mₑ along a, 3.73 along c and 310 along b, with a harmonic mean of 1.39. Their density-of-states mass, with all bands and valleys, is 2.55 mₑ. At the edge's own wavevector, the next band lies 0.04 eV lower. Among the states within 0.1 eV of the edge, that vertical distance falls to about 0.03 eV."]}, "run_times": {"this_property": ["r²SCAN+rVV10 single point with band energies, 6 runs (14 atoms, 24 k-points): from 10 s (bands at 36 k-points) to 39 s (bands at 320 k-points) on 16 vCPUs (AMD EPYC), summing to 2.4 min.", "r²SCAN+rVV10 single point with band energies (14 atoms, 24 k-points, bands at 1 k-point): 12 s on 4 vCPUs (AMD EPYC).", "BoltzTraP2, band interpolation and Boltzmann transport (14 atoms, 4 bands, 403 irreducible k-points): 9 s on 4 vCPUs (AMD EPYC).", "Together these used 40 vCPU-minutes."]}}